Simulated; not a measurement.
{"formula": "Ti6O11(OH)2", "space_group": "C2/m", "property": "electronic permittivity and Born charges", "method": {"name": "HSE06 perturbation theory, with the ions held, on the structure from r²SCAN", "program": "dft", "known_error": "In our tests of HSE06 on 19 crystals without moments, the electronic permittivity was typically 2% from the measured one, and at worst 35% too low, but no tested crystal was molecular or hydrogen-bonded."}, "notes": ["The indices and the reflectance, at normal incidence, hold well below the gap and above the vibrations, and the polarisability is by Clausius and Mossotti's relation. A single permittivity is a mean over directions, and the single index and the reflectance follow from the mean electronic permittivity. The principal indices are listed lowest first, and the birefringence is their spread.", "Tensors have x along a and y in the plane of a and b, and a Born tensor is that of the atom at its site's listed position, with a row for each direction of the field. An element's sites are numbered in the structure's order.", "The structure's stability wasn't tested in HSE06.", "The remaining notes are on the crystal's structure and ground state.", "In a wide-gap oxide of Ti, V, Nb, Ta, Mo or W, the gap in r²SCAN is typically 0 to 15% below the measured edge of absorption, by our tests."], "structure": {"cell": {"a": 14.744, "b": 3.732, "c": 9.311, "beta": 97.46}, "sites": [["Ti", "4i", 0.1147, 0, 0.0914], ["Ti", "4i", 0.1656, 0, 0.4473], ["Ti", "4i", 0.2284, 0, 0.7712], ["O", "2a", 0, 0, 0], ["O", "4i", 0.0636, 0, 0.3009], ["O", "4i", 0.1249, 0, 0.6178], ["O", "4i", 0.1703, 0, 0.9233], ["O", "4i", 0.237, 0, 0.2505], ["O", "4i", 0.2971, 0, 0.5654], ["O", "4i", 0.357, 0, 0.8747], ["H", "4i", 0.0009, 0, 0.6859]], "relaxed_in": "r²SCAN", "starting_structure": "a calculated one from the Materials Project"}, "values": {"electronic_permittivity": 4.22, "refractive_index": 2.05, "principal_refractive_indices": [1.984, 2.056, 2.12], "birefringence": 0.137, "reflectance_below_the_gap": 0.119, "electronic_polarisability_Å3_per_formula_unit": 31.4, "electronic_permittivity_tensor": [[3.94, 0, -0.06], [0, 4.23, 0], [-0.06, 0, 4.49]], "born_charges_e": [{"site": "Ti1", "mean": 6.13, "tensor": [[6.55, 0, 0.61], [0, 6.06, 0], [-0.38, 0, 5.78]]}, {"site": "Ti2", "mean": 4.71, "tensor": [[3.18, 0, 0.29], [0, 5.15, 0], [-0.31, 0, 5.8]]}, {"site": "Ti3", "mean": 5.13, "tensor": [[4.08, 0, -1.02], [0, 5.14, 0], [0.37, 0, 6.17]]}, {"site": "O1", "mean": -3.12, "tensor": [[-6.73, 0, -3.11], [0, -0.8, 0], [-1.45, 0, -1.83]]}, {"site": "O2", "mean": -1.87, "tensor": [[-2.12, 0, -0.55], [0, -0.91, 0], [-0.4, 0, -2.57]]}, {"site": "O3", "mean": -2.32, "tensor": [[-1.77, 0, 0.32], [0, -0.92, 0], [-0.17, 0, -4.27]]}, {"site": "O4", "mean": -2.77, "tensor": [[-2.87, 0, 2.85], [0, -0.99, 0], [2.38, 0, -4.46]]}, {"site": "O5", "mean": -2.71, "tensor": [[-1.58, 0, -0.13], [0, -4.23, 0], [-0.06, 0, -2.31]]}, {"site": "O6", "mean": -2.52, "tensor": [[-1.48, 0, -0.06], [0, -4.23, 0], [0.05, 0, -1.84]]}, {"site": "O7", "mean": -2.85, "tensor": [[-1.92, 0, -0.59], [0, -4.98, 0], [-0.68, 0, -1.63]]}, {"site": "H", "mean": 0.62, "tensor": [[1.3, 0, -0.18], [0, 0.31, 0], [-0.07, 0, 0.25]]}]}, "ground_state": {"method": "r²SCAN", "program": "dft", "energy_above_hull_meV_per_atom": 36, "magnetic_order": "none"}, "run_times": {"this_property": ["HSE06 single point (21 atoms, 10 k-points): 10 s on 16 vCPUs (AMD EPYC).", "HSE06 DFPT permittivity and Born charges with their ground state (21 atoms, 10 k-points, further k-points of its own for the field's response): 57 s on 16 vCPUs (AMD EPYC).", "Together these used 18 vCPU-minutes."]}}